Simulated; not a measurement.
{"formula": "NaNiMnTe3", "space_group": "P2_1/m", "property": "plasma frequency and Fermi velocity", "method": {"name": "r²SCAN", "program": "The DFT code and BoltzTraP2 26.3.1", "known_error": "In our tests on 28 metals, its plasma frequencies missed the measured ones by 13% in the median and were mostly too high, most of all in the magnets Fe and FeSn, at 1.7 and 2.6 times the measured."}, "notes": ["BoltzTraP2 interpolated the bands from 1363 irreducible k-points. The sums over the Fermi surface are at 300 K, without spin–orbit coupling. The plasma frequency is Drude's, unscreened. All electrons are taken to have one mean free path λ, which isn't calculated. Correlations that make electrons heavier are left out.", "These are the figures of the magnetic order that is given, and can change much with that order.", "The remaining notes are on the crystal's structure and ground state.", "r²SCAN can give a metal moments that are too large, or that the real one lacks, and can choose the wrong order."], "caution": "The crystal's structure or ground state is in some doubt; see the notes after the results.", "structure": {"cell": {"a": 8.088, "b": 3.961, "c": 10.115, "beta": 105.73}, "sites": [["Na", "2e", 0.2679, 0.25, 0.2054], ["Ni", "2e", 0.4337, 0.25, 0.9195], ["Mn", "2e", 0.828, 0.25, 0.3469], ["Te", "2e", 0.4077, 0.25, 0.6622], ["Te", "2e", 0.7517, 0.25, 0.0554], ["Te", "2e", 0.9303, 0.25, 0.6393]], "relaxed_in": "r²SCAN", "starting_structure": "a calculated one from the Alexandria database"}, "values": {"plasma_frequency_eV": 2.33, "rms_fermi_velocity_1e5_m_per_s": 3.62, "resistivity_times_mean_free_path_1e-16_ohm_m2": 35.6, "lowest_plasma_frequency_eV": 1.1, "highest_plasma_frequency_eV": 3.09, "resistivity_times_mean_free_path_along_best_axis_1e-16_ohm_m2": 21.2, "resistivity_times_mean_free_path_along_worst_axis_1e-16_ohm_m2": 110, "spin_polarisation_of_current_percent": 30}, "ground_state": {"method": "r²SCAN", "program": "dft", "energy_above_hull_meV_per_atom": 102, "magnetic_order": "ferrimagnetic", "kind_of_order_is_decided_in_this_method": false}, "notes_on_the_results": {"notes": ["The plasma frequency is 3.09 eV along b, 2.35 at 6° from [101] and 1.10 at 7° from [10−1], with a root mean square of 2.33.", "The resistivity times λ is 21.2 × 10⁻¹⁶ Ω m² along b, 35.8 at 10° from [101] and 110 at 4° from [10−1], with a harmonic mean of 35.6.", "The mean plasma frequency is 1.88 eV for the majority spin and 1.38 eV for the minority spin, which add in squares. In these sums the two spins have 0.29 and 0.12 states per eV and atom, with root-mean-square velocities of 3.49 and 3.91 × 10⁵ m/s. With one relaxation time, the current's spin polarisation is 30%, in favour of the majority spin.", "The remaining notes are on the crystal's structure and ground state.", "The magnetic order is undecided, since the lowest states are too close to rank with confidence."]}, "run_times": {"this_property": ["r²SCAN single point with band energies, 9 runs (12 atoms, 336 k-points, spin-polarised): from 69 s (bands at 72 k-points) to 2.5 min (bands at 455 k-points) on 16 vCPUs (Intel Xeon), summing to 16 min.", "BoltzTraP2, band interpolation and Boltzmann transport, 4 runs (12 atoms, 14 bands): from 3 s (72 irreducible k-points) to 11 s (1,363 irreducible k-points) on 4 vCPUs (AMD EPYC), summing to 22 s.", "Together these used 4.3 vCPU-hours."]}}